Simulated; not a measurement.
{"property": "capture of carriers at a defect's level", "host": "β-Si₃N₄", "formula": "Si3N4", "space_group": "P6_3/m", "defect": "Sn on a site of Si", "symbol": "Sn_Si", "level": "(-1/-2)", "series": ["Capture at the levels of Sn_Si in β-Si₃N₄", "Capture at the (-1/-2) level of Sn_Si in β-Si₃N₄, alone and with a neighbouring defect", "Capture at the (-1/-2) level of defects on a site of Si in β-Si₃N₄", "Capture at the (-1/-2) level of Sn on a cation's site, in several hosts"], "method": "Every value is calculated by DFT, and not measured, in our plane-wave PAW DFT code. Each is under its method's name: the screened hybrid HSE06; DD-r²SCAN, which is r²SCAN with a share of 1/ε∞ = 0.248 of unscreened exact exchange; the middle-range hybrid HISS; or plain r²SCAN, whose gap is too narrow. The cell has 168 sites, on r²SCAN's lattice, with one mean-value k-point and smooth cutoffs centred on 480 eV (HSE06 and HISS) and 510 eV (DD-r²SCAN and r²SCAN). Each charge's start came from a search of many sites, shapes and spins in r²SCAN and HSE06, on an earlier build. HSE06 relaxed those starts. To find two states that a downhill path joins, one charge's structure is then given the other charge and relaxed. Each method relaxed both states at those spins, and followed each along the line through the minima, with closed shells kept unpolarised. Lower electronic states were searched for at both minima's structures, and not at the other points. The points take a looser SCF tolerance than the default, which moved a test's energy by under 0.2 meV. Where the carrier leaves its orbital on the defect, the difference of the two curves is extended as a straight line. Levels have Kumagai and Oba's correction (Phys. Rev. B 89, 195205), and count from that method's own band edges. The ions beyond the cell are added, as a second vibration that a point charge displaces, to the relaxation energies, Huang–Rhys factors, light, barriers and cross-sections. Cross-sections follow Alkauskas, Yan and Van de Walle (Phys. Rev. B 90, 075202), on each method's anharmonic curves. All take HSE06's electron–phonon coupling with the bands within 26 meV of the edge, uncorrected for the cell's charge, and a point charge's Sommerfeld factor at HSE06's harmonic mean mass. That analysis is by our own code. There is no spin–orbit coupling, dispersion term, vibrational entropy or narrowing of the gap by vibrations.", "lab_check": {"result": "This kind missed most of the marks that were set before it was compared with measurements. Only its levels passed. The figures are HSE06's, mostly for Si, Ge and GaN, and no gate oxide or silicon nitride was checked.", "levels": "Passed in HSE06 and DD-r²SCAN, and missed in the other two. 55 of 57 were found, and missed by 0.13 eV on average (10% of the gap), and by up to 0.67. DD-r²SCAN's missed by 0.13, HISS's by 0.18 and r²SCAN's by 0.28. Differences within a host missed by 0.14 eV, which is 90% of their mean size, though those over 0.2 eV had the right sign in 93% of pairs. The only three in oxides (Ga₂O₃ and ZnO) were all about 0.4 eV too shallow (34 to 71% of their depth). HSE06's gaps of GaN and AlN are 8% too narrow, and the other hybrids' 5 to 16% too wide. Oxides' gaps may be further off.", "relaxation_energies": "Missed. 20 were too large by 0.17 eV on average (53% of the measured mean), as an offset and not a factor, and the other hybrids' were larger still. In GaN about 0.07 eV of that comes from how the measured ones are defined. Changes within a host were good to 28%, and those over 0.1 eV had the right sign in 96% of pairs. Ten phonon energies were 37% too low, largely as they leave out the ions beyond the cell.", "light": "Missed. All 16 energies were too low, by 0.45 eV on average (17%; DD-r²SCAN's missed by 12% and HISS's by 11%) and by up to 1.3 in ZnO, though changes over 0.2 eV within a host all had the right sign. Ten widths in GaN were within 11% on average, but their order was unreliable.", "cross_sections": "Missed badly. 30 of 44 got a value. The 16 that release under three times their relaxation energy were off by a median factor of 10, and by up to 10⁵. The other 14 were off by a median factor of about 6,000, and by up to 10¹⁰ or more, nearly all too low, as were all 7 at attractive centres.", "barriers": "Missed. The cross-sections' own had a value for only 11, which missed by 0.02 eV on average, or as much as their size. Of the 16 classical barriers on the curves, 8 were under 0.1 eV, and the rest were 0.12 to 2.3 eV. So a high barrier or a small cross-section here doesn't show that the real capture is slow."}, "known_error": "A random sample, of 69 levels of 25 defects, was repeated in HSE06 in a cell about twice as large, at one k-point. In gaps over 2 eV the levels moved by 0.3% of the gap on average, the relaxation energies by 1.5% of their mean and the barriers by 5% of theirs. In narrower gaps those were 1.3%, 7% and 27%, the last mostly in a few cases. Cross-sections typically moved under twofold, but at worst by over 10⁵ (in Ge). By the later, fuller set of those repeats, about one in nine distances between the minima, and one in seven Huang–Rhys factors, moved by 10% or more. Searching 26 crossings in all coordinates changed their barriers by about 20% of their mean, and lowered 5 by over 0.1 eV. In a small cell, VASP's HSE06 repeated 172 sums of the two relaxation energies to 0.3% of their mean in the wider gaps, and to 0.5% in the narrower. In one more it ended in another electronic state, and was 55% higher. A barrier that rests on an extended curve is rough. Searching 61 defects again, with three times the random moves, found a lower state at 7 of their 183 stable charges (4%).", "definitions": "Q is the mass-weighted distance along the straight line from the higher charge's minimum (x = 0) to the lower's (x = 1). A charge's relaxation energy is its energy at the other's structure above its own minimum. Its phonon energy is from the cell's curvature along Q about that minimum, and its Huang–Rhys factor counts the phonons in its relaxation. A barrier on the curves is the least classical energy at which the two states meet, with the carrier at its band's edge. Tunnelling or a crossing off the line can make a real activation energy far lower, and a repulsive centre's field adds to it. Marcus's is (released − λ)²/4λ, for the mean relaxation energy λ, where the two are within twofold. A capture is inverted if it releases more than the final charge's relaxation energy. Light's energies are vertical ones, between the level and that band's edge. They're given where they lie in the gap and both charges keep the carrier on the defect, and don't show that it glows. A width is at half height, for a Gaussian. It takes one vibration along the line for all those in the cell, and so is narrower than they would give wherever soft and stiff ones both take part. A cross-section is for direct capture by many phonons alone, into one final structure, and is the coefficient over √(3kT/m), with the density-of-states mass. It leaves out capture through excited or hydrogen-like states, other vibrations, Auger capture and light, so a real one can be far larger. The carrier is taken to be in its band, though many oxides trap holes by themselves. A host's atom between the sites, with an empty site beside it, has sometimes just swung aside by about 1 Å, with its bonds whole. A small v is a vacancy.", "notes_with_values_in_HSE06_unless_they_name_another_method": ["Some of these results are doubtful; see the notes after them."], "band_gap_eV": {"HSE06": 5.77, "DD-r²SCAN": 6.95, "HISS": 6.62, "r²SCAN": 4.99}, "level_above_valence_band_eV": {"HSE06": 3.32, "DD-r²SCAN": 3.99, "HISS": 4.01, "r²SCAN": 2.63}, "distance_between_the_minima_u½Å": {"HSE06": 15.71, "DD-r²SCAN": 15.4, "HISS": 15.48, "r²SCAN": 15.51}, "longest_move_of_an_atom_Å": {"HSE06": 1.39, "DD-r²SCAN": 1.37, "HISS": 1.38, "r²SCAN": 1.38}, "part_of_each_relaxation_energy_from_ions_beyond_the_cell_eV": 0.21, "states": [{"charge": -1, "net_spin_μB": 1, "structure_in_HSE06": "One Sn lies 0.34 Å from a 4-fold site of Si, with 4 N at 2.03 to 2.11 Å.", "relaxation_energy_eV": {"HSE06": 1.26, "DD-r²SCAN": 1.33, "HISS": 1.44, "r²SCAN": 1.12}, "phonon_energy_meV": {"HSE06": 23, "DD-r²SCAN": 23, "HISS": 24, "r²SCAN": 22}, "Huang_Rhys_factor": {"HSE06": 48.0, "DD-r²SCAN": 50.0, "HISS": 54.0, "r²SCAN": 43.0}}, {"charge": -2, "net_spin_μB": 0, "structure_in_HSE06": "One Sn lies between the sites, with 4 N at 2.11 to 2.58 Å. A 4-fold site of Si is empty, 1.78 Å from the Sn.", "relaxation_energy_eV": {"HSE06": 2.73, "DD-r²SCAN": 2.83, "HISS": 2.87, "r²SCAN": 2.69}, "phonon_energy_meV": {"HSE06": 17, "DD-r²SCAN": 17, "HISS": 17, "r²SCAN": 17}, "Huang_Rhys_factor": {"HSE06": 150.0, "DD-r²SCAN": 150.0, "HISS": 150.0, "r²SCAN": 150.0}}], "electron_capture": {"reaction": "Sn_Si(-1) + e⁻ → Sn_Si(-2)", "centre": "repulsive", "energy_released_eV": {"HSE06": 2.44, "DD-r²SCAN": 2.96, "HISS": 2.61, "r²SCAN": 2.36}, "barrier_on_the_curves_eV": {"HSE06": 0.07, "DD-r²SCAN": 0.01, "HISS": 0.05, "r²SCAN": 0.09}, "Marcus's_barrier_eV": {"HISS": 0.02}, "emitted_light_eV": {"DD-r²SCAN": 0.13}, "absorbed_light_that_frees_the_carrier_eV": {"HSE06": 3.71, "DD-r²SCAN": 4.29, "HISS": 4.05, "r²SCAN": 3.47}, "doubts_on_the_cross_section": "With the coupling at Sn_Si(-1) instead, HSE06 gives 4.3e-19 cm².", "direct_multiphonon_cross_section_at_300_K_cm²": {"HSE06": 8.5e-18, "DD-r²SCAN": 1.9e-17, "HISS": 1.3e-17, "r²SCAN": 3.5e-18}, "its_range_among_the_hybrids_in_decades": 0.3, "in_HSE06": {"coupling_eV_per_u½Å": 0.005, "coupling_taken_at": "Sn_Si(-2)", "Sommerfeld_factor_at_300_K": 0.0019, "coefficient_at_300_K_cm³_per_s": 1.2e-10, "cross_section_cm²": {"150 K": 9.4e-19, "450 K": 2.3e-17}, "its_activation_energy_near_300_K_eV": 0.07}}, "hole_capture": {"reaction": "Sn_Si(-2) + h⁺ → Sn_Si(-1)", "centre": "attractive", "energy_released_eV": {"HSE06": 3.32, "DD-r²SCAN": 3.99, "HISS": 4.01, "r²SCAN": 2.63}, "barrier_on_the_curves_eV": {"HSE06": "not found, as too few points count", "DD-r²SCAN": "over 2.5", "HISS": "over 2.5"}, "Marcus's_barrier_eV": {"HISS": 0.4}, "emitted_light_eV": {"HSE06": 2.06, "DD-r²SCAN": 2.66, "HISS": 2.57, "r²SCAN": 1.52}, "its_width_at_0_K_eV": {"HSE06": 0.42, "DD-r²SCAN": 0.42, "HISS": 0.43, "r²SCAN": 0.41}, "absorbed_light_that_frees_the_carrier_eV": {"DD-r²SCAN": 6.82}, "doubts_on_the_cross_section": "An attractive centre often captures much faster through its hydrogen-like states.", "direct_multiphonon_cross_section_at_300_K_cm²": {"DD-r²SCAN": "under 1e-24", "HISS": "under 1e-24", "r²SCAN": 1.5e-19}, "in_HSE06": {"coupling_eV_per_u½Å": 0.007, "coupling_taken_at": "Sn_Si(-1)", "Sommerfeld_factor_at_300_K": 41.0}}, "agreement_between_methods": {"the_level_lies": {"in the gap's upper half": "HSE06, DD-r²SCAN, HISS and r²SCAN"}, "the_lower_barrier_on_the_curves_is": {"the electron's": "DD-r²SCAN, HISS and r²SCAN"}, "the_electron's_capture_is": {"not inverted": "HSE06, HISS and r²SCAN", "inverted": "DD-r²SCAN"}, "the_hole's_capture_is": {"inverted": "HSE06, DD-r²SCAN, HISS and r²SCAN"}, "range_of_λ_among_the_hybrids_as_percent_of_its_mean": 8}, "atoms_in_HSE06": {"orbital_that_takes_the_carrier": "By Löwdin's projections at x = 0.5 and one k-point, which can make like atoms differ, it has 58% on Sn1 (mostly p), 12% on N1 (mostly p), 6% on N3 (mostly p) and 6% on N2 (mostly p), and 2% on the half of the atoms that is furthest from the defect.", "bonds_and_near_distances_that_change_most_Å_from_-1_to_-2": ["N4–Sn1 2.111 → 3.599", "N5–Sn1 3.030 → 2.579", "N2–Sn1 2.047 → 2.160", "N3–Sn1 2.048 → 2.161", "N1–Sn1 2.034 → 2.108", "Si1–N4 1.692 → 1.617"], "columns": "atom | place at x = 0, in Å from the defect's middle | move to x = 1, in Å | moments at x = 0 and 1, in μB | Bader charges likewise", "nearest_atoms": ["Sn1 | 0.00 0.00 0.00 | -1.14 -0.81 0.00 | 0.39 0.00 | 1.72 1.23", "N1 | 0.82 -1.86 0.00 | -0.07 0.12 0.00 | 0.14 0.00 | -2.20 -2.23", "N2 | -0.60 0.85 -1.76 | -0.06 -0.23 0.21 | 0.11 0.00 | -2.20 -2.23", "N3 | -0.60 0.85 1.77 | -0.06 -0.23 -0.21 | 0.11 0.00 | -2.20 -2.23", "N4 | 1.94 0.83 0.00 | 0.10 0.06 0.00 | 0.00 0.00 | -2.22 -2.30", "N5 | -2.90 0.87 0.00 | -0.07 0.14 0.00 | 0.03 0.00 | -2.39 -2.38", "Si1 | 3.27 -0.22 0.00 | 0.00 0.07 0.00 | 0.00 0.00 | 3.19 3.17"]}, "curves_in_HSE06": {"columns": "x | Q in u½Å | the cell's energy in eV above its own minimum, of Sn_Si(-1) | of Sn_Si(-2). Brackets mark a point that the curve leaves out, as one charge's electrons are changing their state there or before it, and a dash one that wasn't obtained.", "points": ["-0.30 | -4.74 | 2.672 | 5.585", "-0.24 | -3.81 | 1.453 | 4.312", "-0.18 | -2.75 | 0.622 | 3.409", "-0.14 | -2.15 | 0.339 | 3.077", "0.00 | 0.00 | 0.000 | 2.525", "0.10 | 1.57 | 0.089 | 2.398", "0.20 | 3.14 | 0.259 | 2.285", "0.30 | 4.71 | 0.419 | 2.096", "0.40 | 6.29 | 0.532 | 1.810", "0.50 | 7.86 | 0.591 | 1.448", "0.60 | 9.43 | 0.613 | 1.045", "0.70 | 11.00 | 0.632 | 0.651", "0.80 | 12.57 | 0.688 | 0.314", "0.90 | 14.14 | 0.820 | 0.084", "1.00 | 15.71 | 1.059 | 0.000", "1.13 | 17.77 | 1.562 | 0.160", "1.25 | 19.67 | 2.232 | 0.609", "1.38 | 21.66 | 3.152 | 1.401", "1.51 | 23.77 | (4.386) | 2.595"]}, "host_crystal": {"primitive_cell_Å": ["0.0000 0.0000 -2.9061", "3.8027 -6.5865 0.0000", "-7.6055 0.0000 0.0000"], "supercell_matrix": [[0, 2, 1], [0, 1, -1], [-4, -1, 0]], "nearest_image_Å": 13.2, "means_over_directions_in_r²SCAN": {"optical_permittivity": 4.02, "static_permittivity": 7.75, "mean_longitudinal_optical_phonon_meV": 130}, "masses_of_one_band_and_valley_in_HSE06": {"electron": {"density_of_states": 0.71, "harmonic_mean": 0.47}, "hole": {"density_of_states": 1.0, "harmonic_mean": 0.96}}}, "notes_on_the_results": {"notes_with_values_in_HSE06_unless_they_name_another_method": ["Sn_Si(-1) is never the lowest charge (a negative U), by at least 0.94 eV: 0 and -2 are equal at 4.27 eV from the valence band's edge.", "In Sn_Si(-2), Sn has left its site.", "When the lowest Sn_Si(-2) was given a hole, it relaxed to a state 0.36 eV above the lowest Sn_Si(-1).", "In HSE06, DD-r²SCAN, HISS and r²SCAN an atom moves by over 0.6 Å, so one straight vibration describes the change only roughly.", "In DD-r²SCAN and HISS the bound on the hole's barrier holds only on this straight line. Two parabolas with the mean relaxation energy would cross at under half that height, so a bent path may be far lower."]}, "run_times": ["HSE06 relaxation and search for lower electronic states in our DFT code (168 atoms): 24 s on one H100.", "HSE06 relaxation and search for lower electronic states in our DFT code, 3 runs (168 atoms): 19 to 27 s each on one H200.", "HSE06 in our DFT code: both charges' relaxations, the points of both curves, and the searches for lower electronic states (168 atoms): 163 s on one H200.", "HSE06 relaxation of the perfect supercell, and band edges in the primitive cell, in our DFT code (168 atoms): 27 s on one H200.", "HSE06 electron–phonon couplings with the band edges in our DFT code (168 atoms): 90 s on one H200.", "DD-r²SCAN in our DFT code: both charges' relaxations, the points of both curves, and the searches for lower electronic states (168 atoms): 275 s on one H200.", "DD-r²SCAN relaxation of the perfect supercell, and band edges in the primitive cell, in our DFT code (168 atoms): 17 s on one H200.", "HISS in our DFT code: both charges' relaxations, the points of both curves, and the searches for lower electronic states (168 atoms): 253 s on one H200.", "HISS relaxation of the perfect supercell, and band edges in the primitive cell, in our DFT code (168 atoms): 37 s on one H200.", "r²SCAN in our DFT code: both charges' relaxations, the points of both curves, and the searches for lower electronic states (168 atoms): 471 s on 32 vCPUs (AMD EPYC).", "r²SCAN relaxation of the perfect supercell, and band edges in the primitive cell, in our DFT code (168 atoms): 12 s on 32 vCPUs (AMD EPYC)."]}